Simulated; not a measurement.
{"formula": "SrCeNi2Ge4", "space_group": "Amm2", "property": "plasma frequency and Fermi velocity", "method": {"name": "r²SCAN", "program": "The DFT code and BoltzTraP2 26.3.1", "known_error": "In our tests on 28 metals, its plasma frequencies missed the measured ones by 13% in the median and were mostly too high, most of all in the magnets Fe and FeSn, at 1.7 and 2.6 times the measured."}, "notes": ["BoltzTraP2 interpolated the bands from 4184 irreducible k-points. The sums over the Fermi surface are at 300 K, without spin–orbit coupling, averaged over magnetic domains. The plasma frequency is Drude's, unscreened. All electrons are taken to have one mean free path λ, which isn't calculated. Correlations that make electrons heavier are left out.", "These are the figures of the magnetic order that is given, and can change much with that order.", "Where Ce's 4f states lie at the Fermi level, their correlation can make the real velocity and plasma frequency far lower.", "The remaining notes are on the crystal's structure and ground state.", "r²SCAN leaves the 4f electron of trivalent Ce at the Fermi level, which can make an insulator a metal. A partly filled 4f shell has several states in r²SCAN, and a calculation can end in one that is up to 0.1 eV per atom above the lowest.", "r²SCAN can give a metal moments that are too large, or that the real one lacks, and can choose the wrong order."], "values": {"plasma_frequency_eV": 3.03, "rms_fermi_velocity_1e5_m_per_s": 3.93, "resistivity_times_mean_free_path_1e-16_ohm_m2": 23.0, "lowest_plasma_frequency_eV": 2.44, "highest_plasma_frequency_eV": 3.43, "resistivity_times_mean_free_path_along_best_axis_1e-16_ohm_m2": 19.3, "resistivity_times_mean_free_path_along_worst_axis_1e-16_ohm_m2": 32.9}, "structure": {"cell": {"a": 4.192, "b": 4.31, "c": 16.966}, "sites": [["Sr", "2a", 0, 0, 0], ["Ce", "2b", 0.5, 0, 0.2181], ["Ni", "2a", 0, 0, 0.787], ["Ni", "2b", 0.5, 0, 0.4229], ["Ge", "2a", 0, 0, 0.3559], ["Ge", "2a", 0, 0, 0.6509], ["Ge", "2b", 0.5, 0, 0.565], ["Ge", "2b", 0.5, 0, 0.8555]], "relaxed_in": "r²SCAN", "starting_structure": "a calculated one from the Open Quantum Materials Database"}, "ground_state": {"method": "r²SCAN", "program": "dft", "energy_above_hull_meV_per_atom": 1, "magnetic_order": "antiferromagnetic"}, "notes_on_the_results": {"notes": ["The plasma frequency is 3.43 eV along b, 3.13 along a and 2.44 along c, with a root mean square of 3.03. On their own k-mesh, these sums have 0.44 states per eV and atom at the Fermi level.", "The resistivity times λ is 19.3 × 10⁻¹⁶ Ω m² along b, 20.7 along a and 32.9 along c, with a harmonic mean of 23.0."]}, "run_times": {"this_property": ["r²SCAN single point with band energies, 18 runs (16 atoms, 288 k-points, spin-polarised): from 51 s (bands at 77 k-points) to 8.1 min (bands at 320 k-points) on 16 vCPUs, summing to 59 min.", "BoltzTraP2, band interpolation and Boltzmann transport, 4 runs (16 atoms, 16 bands): from 4 s (77 irreducible k-points) to 16 s (1,514 irreducible k-points) on 4 vCPUs (AMD EPYC), summing to 33 s.", "BoltzTraP2, band interpolation and Boltzmann transport (16 atoms, 16 bands, 4,184 irreducible k-points): 77 s on 32 vCPUs (AMD EPYC).", "Together these used 17 vCPU-hours."]}}